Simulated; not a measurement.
{"formula": "CsNbSeS2", "space_group": "P-1", "property": "relaxed structure and formation energy", "method": {"name": "r²SCAN+rVV10", "program": "dft", "known_error": "On compounds with a large volume per atom in our tests, it missed measured formation enthalpies by 0.06 eV per atom and volumes by 1.7% on average. Its competing phases and elements may have used any of our builds. Put on one zero, their energies agreed within 0.13 meV per atom in nine of ten, but about one magnetic run in fifty ended in another state."}, "notes": ["The hull is built from a list of measured and predicted phases of these elements, in the same method. Most of those were relaxed by a learned potential and then loosely by DFT, which in a few left the potential's cell as it was.", "In our tests the cohesive energies of 22 transition metals missed by 0.4 eV per atom on average, and a compound carries its elements' errors in proportion.", "The states at the Fermi level are averaged over about 0.1 eV.", "A label such as S1 counts that element's sites, in the structure's order.", "The formation energy is relative to bcc Cs, bcc Nb, trigonal Se and orthorhombic S₈.", "Our list of phases has no other structure of this formula, so none was compared."], "caution": "Some of these results are doubtful; see the notes after them.", "values": {"formation_energy_eV_per_atom": -1.213, "energy_above_hull_meV_per_atom": 83, "cohesive_energy_eV_per_atom": 4.49, "band_gap_eV": 0.0, "states_at_fermi_level_per_eV_per_atom": 0.23, "unenhanced_sommerfeld_coefficient_mJ_per_K2_per_mol_of_atoms": 0.53, "density_g_per_cm3": 4.11, "volume_Å3_per_atom": 29.84, "magnetic_order": "antiferromagnetic", "kind_of_order_is_decided_in_this_method": true, "net_moment_μB_per_formula_unit": 0.0, "dimensions_of_bonding": 3, "is_polar": false, "nearest_neighbours_Å": {"Nb–S": 2.33, "Se–Se": 2.45, "Cs–S": 3.48}, "neighbours": {"Cs": "6 S at 3.48 to 4.34 Å, 4 Se at 3.63 to 4.13 Å, 1 Cs at 4.11 Å and 2 Nb at 4.26 and 4.29 Å [1 more S at 4.53 Å]", "Nb": "4 S (2 at 2.33, 1 at 2.42 and 1 at 2.52 Å), 1 Se at 2.56 Å and 2 Nb at 3.15 and 3.24 Å [NbS₄Se trigonal bipyramid]", "Se": "1 Se at 2.45 Å, 1 Nb at 2.56 Å (Se–Se–Nb 113°) and 4 Cs at 3.63 to 4.13 Å", "S1": "2 Nb at 2.33 and 2.42 Å (83° apart) and 2 Cs at 3.48 Å", "S2": "2 Nb at 2.33 and 2.52 Å (84° apart) and 4 Cs at 3.64 to 4.34 Å"}, "lowest_mixture_of_other_formulas": [{"formula": "CsNb3S6", "space_group": "P6_322", "share_of_atoms": 0.441, "formation_energy_eV_per_atom": -1.413, "structure_is_by_analogy": true}, {"formula": "Cs3NbS4", "space_group": "Pnma", "share_of_atoms": 0.271, "formation_energy_eV_per_atom": -1.522, "structure_is_from": "Alexandria"}, {"formula": "Cs3Nb2Se11", "space_group": "P2_1/c", "share_of_atoms": 0.271, "formation_energy_eV_per_atom": -0.926, "structure_is_from": "the Materials Project"}, {"formula": "CsSe4", "space_group": "Pbcm", "share_of_atoms": 0.017, "formation_energy_eV_per_atom": -0.534, "structure_is_from": "the Materials Project"}], "energy_above_that_mixture_meV_per_atom": 83}, "structure": {"cell": {"a": 6.149, "b": 7.529, "c": 8.285, "alpha": 122.97, "beta": 94.58, "gamma": 105.26}, "sites": [["Cs", "2i", 0.2881, 0.2926, 0.1292], ["Nb", "2i", 0.2286, 0.9435, 0.5055], ["Se", "2i", 0.1804, 0.6695, 0.6036], ["S", "2i", 0.1696, 0.2847, 0.7074], ["S", "2i", 0.3857, 0.8935, 0.2429]], "relaxed_in": "r²SCAN+rVV10", "before_relaxation": {"source": "a calculated one from the Open Quantum Materials Database", "space_group": "P-1", "cell": {"a": 6.218, "b": 7.768, "c": 8.072, "alpha": 106.49, "beta": 105.25, "gamma": 108.58}, "sites": [["Cs", "2i", 0.2176, 0.3508, 0.1543], ["Nb", "2i", 0.2156, 0.9398, 0.499], ["Se", "2i", 0.1987, 0.6471, 0.5908], ["S", "2i", 0.2191, 0.2334, 0.6959], ["S", "2i", 0.3478, 0.9445, 0.2546]]}}, "notes_on_the_results": {"notes": ["DFT reaches this structure both by itself and after a learned potential has taken the relaxation's first steps. No distortion of lower symmetry was looked for, except any that an order of spins or orbitals brings, so the crystal may be unstable against one.", "The crystal's relaxation moved far from the starting structure.", "Through its 1 Se and 4 S, Nb shares edges with 2 Nb. That count leaves out Cs.", "DFT often gives a metal weak moments that the real one lacks, so this one's may not be real.", "It has no gap, as the valence and conduction bands overlap, by at least 0.64 eV."]}, "run_times": {"relaxation_and_ground_state": ["The learned potential PET-MAD, first guess at the structure, which DFT may not use (10 atoms): 13 s on 4 vCPUs (Intel Xeon).", "r²SCAN+rVV10 single point, 36 runs: from 6 s (10 atoms, 120 k-points, light settings) to 66 s (10 atoms, 336 k-points, spin-polarised) on 16 vCPUs (Intel Xeon), summing to 16 min.", "r²SCAN+rVV10 relaxation, 6 runs (spin-polarised): from 22 s (10 atoms, 150 k-points, 2 steps) to 3.4 min (20 atoms, 168 k-points, 7 steps) on 16 vCPUs (Intel Xeon), summing to 8.0 min.", "r²SCAN+rVV10 single point with band energies, 2 runs (20 atoms, 168 k-points, spin-polarised): 75 s (bands at 14 k-points) and 87 s (bands at 196 k-points) on 16 vCPUs (Intel Xeon).", "Together these used 7.2 vCPU-hours."]}}